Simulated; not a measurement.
{"formula": "Ti5MoPd4", "space_group": "P4/mmm", "property": "magnetic ground state among collinear orders", "method": {"name": "r²SCAN", "program": "dft", "known_error": "On metals with no moment on V to Ni or in an f shell in our tests, it told rightly whether a magnet has a net moment or is an antiferromagnet in 4 of 7, gave moments to 7 of 18 that have no magnetic order, and made weak magnets' moments several times too large. Its competing phases and elements may have used any of our builds. Put on one zero, their energies agreed within 0.13 meV per atom in nine of ten, but about one magnetic run in fifty ended in another state."}, "notes": ["The moments are spins alone, and a site's is that within a sphere whose radius is about 0.4 of its atom's shortest bond.", "A label such as Ti1 counts that element's sites, in the structure's order.", "r²SCAN can give a metal moments that are too large, or that the real one lacks, and can choose the wrong order."], "caution": "Some of these results are doubtful; see the notes after them.", "structure": {"cell": {"a": 3.257, "c": 14.785}, "sites": [["Ti", "1a", 0, 0, 0], ["Ti", "2g", 0, 0, 0.1973], ["Ti", "2g", 0, 0, 0.4028], ["Mo", "1d", 0.5, 0.5, 0.5], ["Pd", "2h", 0.5, 0.5, 0.0981], ["Pd", "2h", 0.5, 0.5, 0.293]], "relaxed_in": "r²SCAN", "starting_structure": "a calculated one from the Alexandria database"}, "values": {"magnetic_order": "antiferromagnetic", "kind_of_order_is_decided_in_this_method": true, "net_moment_μB_per_formula_unit": 0.0, "site_moments_μB": {"Ti1": [0.55, -0.55], "Ti2": [0.48, -0.48], "Ti3": [0.06, -0.06]}, "list_of_orders": [{"order": "the ground state's order (spins opposed in half of the Ti1–Ti1 pairs at 3.26 Å and none of the Ti2–Ti2 pairs at 8.96 Å)", "energy_meV_per_magnetic_atom": -9.0}, {"order": "spins opposed in half of the Ti1–Ti1 pairs at 3.26 Å and all of the Ti2–Ti2 pairs at 8.96 Å", "energy_meV_per_magnetic_atom": -8.3}, {"order": "spins opposed in all of the Ti1–Ti1 pairs at 3.26 Å and none of the Ti2–Ti2 pairs at 8.96 Å (0.7 μB on Ti)", "energy_meV_per_magnetic_atom": -8.0}, {"order": "parallel spins", "energy_meV_per_magnetic_atom": 0}]}, "ground_state": {"method": "r²SCAN", "program": "dft", "energy_above_hull_meV_per_atom": 54}, "notes_on_the_results": {"notes": ["By their coarse meshes of k-points, the list's energies can be several meV off.", "Spins are parallel out to 2.92 Å, and opposed in half of the Ti1–Ti1 pairs at 3.26 Å and in half of the Ti2–Ti2 pairs at 3.26 Å. The spins form alternating (100) layers, 3.3 Å apart.", "This is the lowest state found from 14 collinear starts. The list's distances and energies, per magnetic atom, are from rougher runs with fewer k-points, on the structure relaxed from parallel spins. With the two compared states relaxed and with the full k-points, this state lies 9.2 meV per magnetic atom below parallel spins. The list leaves out further states, from −7.9 up. The atoms that count as magnetic here are 3/5 of the Ti.", "In its magnetic order, a distortion strains the crystal by up to 0.4%, which is averaged out in the structure that is given."]}}